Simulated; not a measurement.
{"formula": "SrPdIn4", "space_group": "Cmcm", "property": "vacancy", "of": {"defect": "Pd vacancy", "charge": 0}, "method": {"name": "r²SCAN supercell, relaxed in a fixed cell", "program": "dft", "known_error": "In 25 pure metals the vacancy's energy was 0.3 eV from the measured one on average and up to 1.1 eV off; no alloy or metallic compound was checked, and of magnetic compounds only two oxides, whose O vacancies were 0.3 and 0.9 eV too high."}, "notes": ["It is in a supercell of 48 atoms that repeats every 11.0 Å.", "In the compound the chemical potential of Pd is at most its element's, and wherever it is lower, the vacancy costs less by as much."], "structure": {"cell": {"a": 4.583, "b": 17.196, "c": 7.516}, "sites": [["Sr", "4c", 0, 0.3766, 0.25], ["Pd", "4c", 0, 0.7251, 0.25], ["In", "4a", 0, 0, 0], ["In", "4c", 0, 0.5697, 0.25], ["In", "8f", 0, 0.1851, 0.0511]], "relaxed_in": "r²SCAN", "starting_structure": "a calculated one from the Materials Project"}, "values": {"formation_energy_with_its_atom_put_in_its_element_eV": 1.71, "the_same_with_no_atom_moved_eV": 1.9, "element_as": "fcc Pd (space group Fm-3m, ferromagnetic in r²SCAN, unlike the real metal; the moments lower that metal by about 10 meV per Pd atom)", "change_of_net_moment_muB": 0.0}, "ground_state": {"method": "r²SCAN", "program": "dft", "energy_above_hull_meV_per_atom": 2, "magnetic_order": "none"}, "notes_on_the_results": {"notes": ["Relaxing moves the nearest atoms: 7 In by 0.02 to 0.35 Å inwards.", "A learned potential (PET-OMat) gave DFT its first guess, and found no other low minimum by pushing the atoms around this vacancy. From the undistorted crystal, DFT reached the same energy."]}, "run_times": {"this_property": ["The learned potential PET-OMat, relaxations of a supercell with a vacancy (47 atoms, 1 defect position): 33 s on 16 vCPUs (AMD EPYC).", "r²SCAN relaxation in a fixed cell, 2 runs (18 k-points, 4 steps): 27 s (47 atoms) and 92 s (48 atoms) on 16 vCPUs.", "r²SCAN relaxation in a fixed cell (47 atoms, 18 k-points, 5 steps): 3.3 min on 4 vCPUs (Intel Xeon 6975P-C).", "r²SCAN single point, 3 runs (47 atoms): from 37 s (18 k-points, spin-polarised) to 4.4 min (140 k-points) on 16 vCPUs, summing to 6.7 min.", "r²SCAN single point, 4 runs: from 20 s (12 atoms, 72 k-points) to 5.7 min (12 atoms, 560 k-points) on 4 vCPUs, summing to 15 min.", "r²SCAN single point (47 atoms, 18 k-points, spin-polarised): 5 s on one H100 GPU.", "Together these used 3.7 vCPU-hours and 5 s of an H100.", "Its runs, timed or not, include those on the perfect crystal, but not any shared ones behind its element's energy."]}}